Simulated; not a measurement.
{"formula": "ZrMn6Si6", "space_group": "P6/mmm", "property": "magnetic moments under pressure", "method": {"name": "r²SCAN, from cells of slightly less and more volume with the shape and atoms relaxed, at 0 K", "program": "dft", "known_error": "In our tests of r²SCAN on three strongly magnetic metals, the net moment's fall with pressure was within 12% of the measured one in two of them, but three times too small in YFe₂, and in 29 crystals whose d ln m/d ln V was 1 or more, another meta-GGA found no magnetic order in half, and typically differed by a factor of two in the rest."}, "notes": ["r²SCAN can give V, Cr or Mn moments that are too large, or that the real metal lacks, and may then make it far too soft. In one test, on ten metals in which a third or more of the atoms were of those elements and had at least 1 μB, three bulk moduli were 24 to 43% below the measured ones, and the rest within 18%.", "The remaining notes are on the crystal's structure and ground state.", "r²SCAN can give a metal moments that are too large, or that the real one lacks, and can choose the wrong order."], "values": {"log_moment_slope_with_log_volume": 1.11, "hydrostatic_bulk_modulus_GPa": 173}, "structure": {"cell": {"a": 4.973, "c": 7.876}, "sites": [["Zr", "1a", 0, 0, 0], ["Mn", "6i", 0.5, 0, 0.2499], ["Si", "2c", "1/3", "2/3", 0], ["Si", "2d", "1/3", "2/3", 0.5], ["Si", "2e", 0, 0, 0.3458]], "relaxed_in": "r²SCAN", "starting_structure": "a calculated one, made by putting other elements into a structure from the Materials Project or the Crystallography Open Database and relaxing it with the learned potential PET-OMat"}, "ground_state": {"method": "r²SCAN", "program": "dft", "energy_above_hull_meV_per_atom": 3, "magnetic_order": "antiferromagnetic"}, "notes_on_the_results": {"notes": ["With 2% less and more volume (steps of 0.02 in ln V), and the shape and atoms relaxed, in the same magnetic order, the pressure changes by +3.61 and −3.29 GPa, which is a bulk modulus of 173 GPa. Each 1% of volume changes a by 0.35% and c by 0.29%.", "The integral of the spin density's size, which is 1.18 μB per atom, changes by −2.21% when squeezed and by +2.21% when stretched, so d ln m/d ln V is 1.11."]}, "run_times": {"this_property": ["r²SCAN relaxation in a fixed cell, 5 runs (26 atoms, 400 k-points, spin-polarised): from 33 s (1 step) to 65 s (3 steps) on 16 vCPUs (AMD EPYC), summing to 4.3 min."]}}